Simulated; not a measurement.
{"material": "amorphous In₈₃W₁₇ oxide", "family": "amorphous oxide semiconductors", "design": {"base": "In", "second": "W", "second_percent": 17, "third": null, "third_percent": 0, "fourth": null, "fourth_percent": 0}, "nominal_atomic_percent": {"In": 30.13, "O": 63.7, "W": 6.17}, "method": "One cell of this glass, which learned potentials quenched from the melt and DFT then relaxed. One cell's values scatter about the glass's. Springs kept the hot anions from pairing. So fast a quench leaves more disorder than a real glass has, and the composition may really crystallise or unmix. VASP then calculated the cells in r²SCAN+rVV10 at one k-point, without spin. A cell counts as relaxed if no force is over 0.15 eV/Å. A learned potential proposes how the ions follow a strain or a field, and directions in which it slides are pinned. That can leave one cell's modulus a fifth too high. The moduli are Voigt's averages, an upper bound. Neighbours are counted within 1.32 times the cation's usual distance to its three nearest anions, and their means are over the cations. The mean bond length averages each kind of bond's median. The formation energy is from the elements' crystals and molecules, whose runs had their own cutoff and k-meshes, with no correction. The electrons' responses are plain r²SCAN's. ε∞ is from our DFT code, by perturbation theory on a 3×3×3 mesh, with the cells as VASP had relaxed them. The ions' part of κ is VASP's, with Born charges from a finite field at one k-point. The spectrum is VASP's, of independent electrons on a 3×3×3 mesh, with the empty bands raised by HSE06's shift. Tauc's line is fitted where α is 30,000 to 200,000 per cm, and no gap is given where it ends well below the cells' lowest transitions. The index is at 633 nm, from our DFT code's ε∞, with that spectrum's dispersion.", "check_against_measurements": {"summary": "Against measurements on dense films and bulk glasses of oxides and oxynitrides, this method's mean error, and its root-mean-square error in a change, were: density 1% low and 5% (45 cases); Young's modulus 18% low and 21% (29 cases); index 1% high and 3% (34 cases); dielectric constant κ 3% low and 37% (76 cases); Tauc gap 13% low and 23% (31 cases, and 1 with no value). Over amorphous materials of all sorts, they were 1% high and 2% for 50 bond lengths, and 1% high and 13% for 53 coordination numbers. No formation energy or thermal conductivity was compared. Those cases had ε∞ from VASP's finite field at one k-point, so the index and κ with our DFT code's ε∞ haven't been compared with measurements.", "properties": {"density": {"bar": "met", "least_change_taken_as_resolved": "12%"}, "Young's modulus": {"bar": "missed, with an error in a change of 21% (23% among films), against a bar of 11% and 64% for predicting no change", "least_change_taken_as_resolved": "26%"}, "refractive index": {"bar": "missed, with an error in a change of 4.1% among films, against a bar of 3.5% and 19% for predicting no change", "least_change_taken_as_resolved": "7%"}, "dielectric constant κ": {"bar": "missed, with an error in a change of 37% (45% among films), against a bar of 15% and 90% for predicting no change", "least_change_taken_as_resolved": "57%"}, "mean bond length": {"bar": "missed, with an error in a change of 2.7% among films, against a bar of 2% and 22% for predicting no change", "least_change_taken_as_resolved": "4%"}, "mean coordination number": {"bar": "missed, with an error in a change of 13% (15% among films), against a bar of 10% and 69% for predicting no change", "least_change_taken_as_resolved": "17%"}}}, "atoms_in_the_cell": {"In": 30, "O": 63, "W": 6}, "density_g_per_cm3": 7.026, "youngs_modulus_gpa": 87.355, "mean_coordination": 5.833, "mean_bond_length_angstrom": 2.12, "formation_energy_ev_per_atom": -1.892, "static_dielectric_constant": 21.983, "refractive_index": 2.167, "tauc_gap_ev": 3.224, "bulk_modulus_gpa": 93.367, "shear_modulus_gpa": 32.497, "electronic_dielectric_constant": 4.456, "hse06_gap_between_levels_at_gamma_ev": 2.882, "failures": [], "structure_from_the_learned_potential": {"cubic_cell_side_angstrom": 11.004, "positions_angstrom": {"In": [[10.992, 2.476, 9.068], [4.861, 4.991, 10.999], [0.417, 1.011, 2.795], [1.5, 5.868, 0.583], [4.007, 4.229, 5.516], [2.552, 0.006, 8.774], [1.79, 3.804, 3.221], [6.668, 7.16, 1.503], [2.361, 2.837, 0.155], [9.478, 4.139, 4.032], [6.85, 3.988, 2.227], [4.94, 2.891, 8.43], [9.433, 7.736, 10.976], [7.538, 0.573, 8.486], [8.862, 10.006, 2.392], [9.707, 4.742, 0.95], [9.551, 6.456, 7.232], [8.885, 1.75, 0.43], [2.146, 9.743, 4.733], [6.983, 6.262, 5.379], [7.966, 9.606, 5.618], [6.834, 7.826, 8.707], [4.827, 0.086, 6.319], [3.48, 6.657, 2.816], [4.086, 7.828, 6.481], [7.325, 3.17, 6.261], [3.907, 1.394, 3.006], [1.347, 9.328, 1.012], [3.86, 8.064, 10.203], [7.7, 4.484, 9.41]], "O": [[5.901, 0.493, 9.8], [0.221, 5.287, 7.725], [7.288, 0.445, 1.138], [3.026, 4.096, 7.458], [8.003, 5.001, 7.07], [2.557, 9.624, 10.286], [4.409, 0.407, 1.15], [10.865, 2.158, 7.056], [5.706, 9.046, 5.667], [0.644, 10.685, 8.045], [10.374, 8.34, 7.741], [2.69, 7.601, 1.063], [5.06, 8.807, 2.017], [5.632, 4.79, 9.104], [7.833, 7.727, 6.642], [9.481, 0.759, 9.357], [1.442, 4.05, 9.622], [9.719, 0.278, 4.014], [10.565, 8.491, 1.927], [0.625, 4.038, 1.416], [2.417, 6.736, 7.161], [1.757, 10.367, 2.751], [4.359, 10.773, 4.219], [6.961, 2.82, 0.068], [7.001, 10.209, 3.635], [5.335, 5.633, 2.065], [3.123, 4.677, 1.103], [0.984, 6.506, 2.795], [3.697, 8.207, 4.245], [4.912, 8.426, 8.367], [9.532, 10.811, 6.621], [5.053, 6.005, 6.021], [2.135, 1.983, 2.037], [6.893, 0.26, 6.535], [10.057, 6.089, 5.111], [1.469, 1.36, 10.004], [2.831, 5.302, 4.185], [9.075, 8.525, 4.024], [10.692, 6.209, 10.764], [4.406, 2.72, 10.526], [8.948, 2.433, 5.304], [7.64, 5.373, 0.645], [5.326, 2.817, 6.286], [7.19, 2.62, 8.308], [10.709, 9.307, 10.263], [9.443, 5.915, 2.73], [7.331, 4.459, 4.323], [0.657, 8.27, 4.736], [1.026, 0.549, 5.184], [2.712, 6.253, 9.705], [5.496, 2.453, 2.149], [6.469, 7.53, 3.723], [0.111, 2.782, 4.082], [9.483, 3.445, 10.184], [8.209, 9.562, 8.775], [8.441, 6.641, 9.261], [5.628, 7.111, 10.638], [8.824, 3.158, 2.144], [10.157, 0.355, 1.293], [7.953, 8.659, 0.979], [3.102, 9.792, 6.621], [3.166, 2.662, 4.431], [3.969, 1.123, 7.883]], "W": [[10.367, 1.162, 5.618], [10.182, 9.874, 8.621], [10.569, 7.304, 3.675], [5.492, 9.174, 3.707], [1.95, 5.355, 8.215], [5.808, 1.277, 0.435]]}}, "structure_relaxed_by_dft": {"cubic_cell_side_angstrom": 10.95, "positions_angstrom": {"In": [[0.036, 2.479, 9.0], [5.055, 4.986, 0.088], [0.461, 1.049, 2.768], [1.523, 5.791, 0.472], [3.974, 4.274, 5.403], [2.58, 10.863, 8.671], [1.777, 3.869, 3.099], [6.88, 7.035, 1.662], [2.448, 2.803, 0.071], [9.435, 4.012, 4.091], [6.802, 3.877, 2.31], [4.835, 2.965, 8.352], [9.464, 7.755, 0.163], [7.46, 0.548, 8.499], [8.745, 10.071, 2.375], [9.613, 4.782, 0.906], [9.437, 6.404, 7.344], [8.907, 1.738, 0.378], [2.135, 9.668, 4.76], [7.015, 6.178, 5.39], [7.893, 9.537, 5.67], [6.811, 7.787, 8.833], [4.801, 0.267, 6.26], [3.629, 6.718, 2.799], [4.123, 7.817, 6.533], [7.252, 3.009, 6.209], [3.848, 1.362, 2.97], [1.369, 9.364, 1.026], [3.884, 8.034, 10.288], [7.646, 4.384, 9.312]], "O": [[5.88, 0.188, 9.822], [0.212, 5.266, 7.58], [7.329, 0.444, 1.21], [3.047, 4.127, 7.379], [8.005, 4.86, 7.043], [2.605, 9.608, 10.298], [4.436, 0.285, 1.212], [10.791, 2.208, 6.992], [5.685, 9.068, 5.706], [0.648, 10.652, 7.974], [10.37, 8.258, 7.712], [2.584, 7.536, 1.139], [4.931, 8.639, 2.115], [5.569, 4.802, 9.051], [7.78, 7.647, 6.686], [9.447, 0.757, 9.284], [1.489, 4.067, 9.526], [9.754, 0.285, 3.963], [10.544, 8.57, 1.948], [0.599, 3.995, 1.301], [2.393, 6.731, 7.0], [1.822, 10.37, 2.775], [4.294, 10.741, 4.249], [7.007, 2.603, 10.906], [6.901, 10.246, 3.631], [5.384, 5.608, 2.218], [3.196, 4.648, 0.995], [0.605, 6.242, 2.723], [3.671, 8.182, 4.347], [4.899, 8.347, 8.426], [9.51, 10.714, 6.586], [5.058, 5.973, 5.984], [2.142, 2.002, 1.952], [6.888, 0.336, 6.497], [9.702, 6.019, 4.871], [1.526, 1.347, 9.882], [2.775, 5.386, 4.079], [8.954, 8.594, 4.026], [10.646, 6.211, 10.656], [4.498, 2.569, 10.482], [8.882, 2.32, 5.249], [7.355, 5.092, 0.546], [5.234, 2.754, 6.167], [7.055, 2.57, 8.256], [10.696, 9.282, 10.225], [8.961, 6.391, 2.255], [7.294, 4.366, 4.333], [0.607, 8.204, 4.601], [1.085, 0.53, 5.217], [2.619, 6.364, 9.574], [5.48, 2.374, 2.13], [6.469, 7.533, 3.81], [0.176, 2.79, 4.073], [9.474, 3.466, 10.098], [8.19, 9.503, 8.707], [8.385, 6.541, 9.299], [5.654, 7.108, 10.75], [8.837, 3.228, 2.168], [10.171, 0.383, 1.26], [7.861, 8.722, 0.927], [3.108, 9.794, 6.672], [3.14, 2.727, 4.325], [3.99, 1.141, 7.922]], "W": [[10.358, 1.11, 5.607], [10.151, 9.813, 8.576], [10.376, 7.311, 3.586], [5.456, 9.146, 3.756], [1.936, 5.391, 8.111], [5.797, 1.156, 0.413]]}}, "run_times": ["r²SCAN response to a field in our DFT code, 4 runs (99 atoms): 32 to 37 s each on one H100."]}